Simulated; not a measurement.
{"material": "amorphous Ti₅₈Ta₄₂ oxide", "family": "amorphous high-κ oxides", "design": {"base": "Ta", "second": "Ti", "second_percent": 58, "third": null, "third_percent": 0, "fourth": null, "fourth_percent": 0, "nitrogen": 0}, "nominal_atomic_percent": {"O": 68.85, "Ta": 13.08, "Ti": 18.07}, "method": "One cell of this glass, which learned potentials quenched from the melt and DFT then relaxed. One cell's values scatter about the glass's. Springs kept the hot anions from pairing. So fast a quench leaves more disorder than a real glass has, and the composition may really crystallise or unmix. VASP then calculated the cells in r²SCAN+rVV10 at one k-point, without spin. A cell counts as relaxed if no force is over 0.15 eV/Å. A learned potential proposes how the ions follow a strain or a field, and directions in which it slides are pinned. That can leave one cell's modulus a fifth too high. The moduli are Voigt's averages, an upper bound. Neighbours are counted within 1.32 times the cation's usual distance to its three nearest anions, and their means are over the cations. The mean bond length averages each kind of bond's median. The formation energy is from the elements' crystals and molecules, whose runs had their own cutoff and k-meshes, with no correction. The electrons' responses are plain r²SCAN's. The spectrum is of independent electrons on a finer mesh, with the empty bands raised by HSE06's shift. Tauc's line is fitted where α is 30,000 to 200,000 per cm, and no gap is given where it ends well below the cells' lowest transitions. The index is at 633 nm, from ε∞ in a finite field, with that spectrum's dispersion.", "check_against_measurements": {"summary": "Against measurements on dense films and bulk glasses of oxides and oxynitrides, this method's mean error, and its root-mean-square error in a change, were: density 1% low and 5% (45 cases); Young's modulus 18% low and 21% (29 cases); index 1% high and 3% (34 cases); dielectric constant κ 3% low and 37% (76 cases); Tauc gap 13% low and 23% (31 cases, and 1 with no value). Over amorphous materials of all sorts, they were 1% high and 2% for 50 bond lengths, and 1% high and 13% for 53 coordination numbers. No formation energy or thermal conductivity was compared.", "properties": {"density": {"bar": "met", "least_change_taken_as_resolved": "12%"}, "Young's modulus": {"bar": "missed, with an error in a change of 21% (23% among films), against a bar of 11% and 64% for predicting no change", "least_change_taken_as_resolved": "26%"}, "refractive index": {"bar": "missed, with an error in a change of 4.1% among films, against a bar of 3.5% and 19% for predicting no change", "least_change_taken_as_resolved": "7%"}, "dielectric constant κ": {"bar": "missed, with an error in a change of 37% (45% among films), against a bar of 15% and 90% for predicting no change", "least_change_taken_as_resolved": "57%"}, "Tauc gap": {"bar": "missed, with an error in a change of 23%, against a bar of 9% and 39% for predicting no change", "least_change_taken_as_resolved": "26%"}, "mean bond length": {"bar": "missed, with an error in a change of 2.7% among films, against a bar of 2% and 22% for predicting no change", "least_change_taken_as_resolved": "4%"}, "mean coordination number": {"bar": "missed, with an error in a change of 13% (15% among films), against a bar of 10% and 69% for predicting no change", "least_change_taken_as_resolved": "17%"}}}, "atoms_in_the_cell": {"O": 66, "Ta": 12, "Ti": 18}, "density_g_per_cm3": 5.804, "youngs_modulus_gpa": 96.347, "mean_coordination": 5.733, "mean_bond_length_angstrom": 1.958, "formation_energy_ev_per_atom": -3.164, "static_dielectric_constant": 24.776, "refractive_index": 2.293, "tauc_gap_ev": 4.105, "bulk_modulus_gpa": 74.85, "shear_modulus_gpa": 37.475, "electronic_dielectric_constant": 4.983, "hse06_gap_between_levels_at_gamma_ev": 4.148, "failures": [], "structure_from_the_learned_potential": {"cubic_cell_side_angstrom": 10.566, "positions_angstrom": {"O": [[0.711, 3.612, 0.001], [4.878, 1.522, 2.239], [2.189, 2.084, 2.08], [2.884, 2.922, 9.181], [1.404, 0.848, 4.837], [7.765, 3.309, 9.648], [8.365, 9.797, 5.658], [4.061, 7.688, 6.923], [1.532, 7.613, 7.872], [5.387, 4.219, 7.603], [3.012, 5.349, 8.13], [6.287, 7.251, 3.892], [3.297, 8.966, 4.676], [0.308, 9.304, 2.852], [9.94, 2.881, 8.463], [0.672, 3.938, 6.466], [7.639, 2.2, 3.604], [0.396, 0.484, 10.087], [5.113, 9.391, 0.964], [3.763, 6.684, 3.35], [8.326, 0.679, 8.17], [9.517, 7.925, 8.55], [9.758, 1.81, 6.203], [7.023, 1.013, 0.44], [10.41, 7.769, 0.929], [0.667, 5.497, 9.017], [1.449, 8.584, 10.02], [3.883, 4.244, 2.738], [2.372, 3.454, 4.521], [8.715, 4.465, 4.9], [3.532, 2.244, 6.611], [10.39, 9.9, 7.449], [1.53, 1.371, 7.691], [3.954, 0.852, 4.324], [7.482, 2.806, 6.581], [3.572, 10.209, 7.275], [9.039, 6.02, 10.123], [1.29, 4.693, 2.304], [5.481, 1.686, 8.16], [2.438, 5.911, 5.539], [9.179, 5.708, 2.621], [5.738, 9.025, 5.336], [7.267, 8.665, 10.319], [5.228, 5.873, 5.868], [4.508, 1.424, 10.322], [5.489, 3.717, 0.118], [0.678, 8.843, 5.408], [6.814, 10.259, 3.091], [6.146, 0.871, 5.703], [5.265, 2.996, 4.635], [5.672, 6.577, 1.099], [9.062, 7.777, 4.547], [6.71, 4.39, 2.4], [7.866, 7.477, 6.878], [9.35, 10.283, 1.098], [2.334, 10.059, 1.64], [8.645, 4.985, 7.872], [1.044, 6.829, 3.493], [3.103, 10.295, 9.625], [8.135, 8.347, 2.384], [4.056, 7.666, 9.399], [10.154, 2.888, 3.333], [9.198, 3.527, 1.175], [6.224, 6.561, 8.919], [3.328, 5.211, 0.367], [10.349, 6.516, 6.397]], "Ta": [[3.584, 1.317, 8.558], [9.645, 8.388, 6.471], [8.441, 3.915, 2.989], [9.446, 4.151, 9.892], [9.91, 7.379, 2.817], [10.331, 0.932, 8.432], [7.587, 9.92, 1.188], [4.659, 7.399, 4.906], [9.201, 3.742, 6.515], [2.39, 5.43, 3.677], [4.733, 6.032, 7.737], [1.687, 2.315, 5.946]], "Ti": [[0.666, 9.626, 0.891], [8.038, 6.668, 8.452], [5.52, 2.833, 6.433], [6.088, 1.403, 3.768], [8.055, 0.91, 6.442], [0.603, 3.124, 1.882], [0.202, 7.227, 9.653], [7.389, 8.664, 4.134], [1.558, 9.657, 4.174], [2.907, 8.719, 8.493], [3.931, 0.177, 0.975], [3.52, 2.467, 3.215], [2.278, 4.504, 9.78], [6.299, 2.282, 9.898], [5.602, 7.837, 10.495], [4.416, 10.286, 5.621], [1.343, 5.938, 7.016], [5.146, 4.83, 1.43]]}}, "structure_relaxed_by_dft": {"cubic_cell_side_angstrom": 10.537, "positions_angstrom": {"O": [[0.697, 3.602, 0.0], [4.882, 1.532, 2.229], [2.186, 2.039, 2.055], [2.869, 2.936, 9.157], [1.429, 0.816, 4.794], [7.736, 3.303, 9.624], [8.35, 9.782, 5.629], [4.066, 7.667, 6.902], [1.52, 7.58, 7.843], [5.349, 4.185, 7.609], [2.974, 5.338, 8.104], [6.293, 7.216, 3.873], [3.301, 8.912, 4.666], [0.287, 9.299, 2.837], [9.901, 2.896, 8.433], [0.669, 3.971, 6.46], [7.643, 2.19, 3.679], [0.425, 0.539, 10.082], [5.164, 9.384, 0.959], [3.784, 6.632, 3.317], [8.299, 0.707, 8.114], [9.511, 7.929, 8.535], [9.795, 1.851, 6.173], [6.994, 0.999, 0.419], [10.412, 7.752, 0.925], [0.636, 5.477, 8.986], [1.436, 8.6, 9.969], [3.856, 4.197, 2.717], [2.344, 3.425, 4.509], [8.697, 4.489, 4.884], [3.496, 2.222, 6.58], [10.361, 9.894, 7.431], [1.528, 1.369, 7.676], [3.986, 0.813, 4.294], [7.474, 2.826, 6.568], [3.543, 10.175, 7.26], [9.003, 6.032, 10.135], [1.282, 4.644, 2.286], [5.456, 1.666, 8.14], [2.446, 5.888, 5.514], [9.164, 5.683, 2.618], [5.741, 8.99, 5.325], [7.265, 8.588, 10.242], [5.238, 5.837, 5.862], [4.475, 1.452, 10.313], [5.468, 3.737, 0.103], [0.684, 8.802, 5.386], [6.805, 10.234, 3.064], [6.13, 0.879, 5.704], [5.233, 2.987, 4.625], [5.675, 6.563, 1.112], [9.034, 7.748, 4.538], [6.679, 4.346, 2.41], [7.832, 7.502, 6.903], [9.313, 10.24, 1.053], [2.355, 9.995, 1.64], [8.605, 5.029, 7.888], [1.071, 6.817, 3.457], [3.131, 10.26, 9.613], [8.121, 8.318, 2.356], [4.012, 7.643, 9.397], [10.132, 2.84, 3.328], [9.155, 3.497, 1.184], [6.174, 6.536, 8.917], [3.316, 5.227, 0.373], [10.302, 6.494, 6.371]], "Ta": [[3.557, 1.32, 8.54], [9.618, 8.372, 6.458], [8.421, 3.891, 2.997], [9.409, 4.165, 9.876], [9.885, 7.36, 2.806], [10.301, 0.955, 8.421], [7.545, 9.86, 1.154], [4.661, 7.349, 4.885], [9.162, 3.8, 6.523], [2.386, 5.397, 3.651], [4.71, 5.997, 7.725], [1.611, 2.295, 5.92]], "Ti": [[0.662, 9.617, 0.887], [7.993, 6.715, 8.499], [5.486, 2.81, 6.413], [6.078, 1.391, 3.752], [8.06, 0.937, 6.381], [0.599, 3.069, 1.865], [0.216, 7.219, 9.629], [7.371, 8.641, 4.118], [1.566, 9.597, 4.141], [2.888, 8.696, 8.46], [3.928, 0.177, 0.975], [3.499, 2.434, 3.213], [2.259, 4.507, 9.761], [6.268, 2.281, 9.863], [5.569, 7.805, 10.463], [4.409, 10.233, 5.612], [1.329, 5.899, 6.981], [5.129, 4.82, 1.439]]}}, "run_times": ["melt and quench on the learned potential PET-MAD-S 1.6 (with VASP's single points, to correct its pressure), 3 runs (103 atoms): 5,602 to 8,172 s each on 4 vCPUs (AMD EPYC).", "r²SCAN+rVV10 relaxation in VASP, 6 runs (96 to 103 atoms): 533 to 8,308 s each on 16 vCPUs (AMD EPYC, Intel Xeon).", "r²SCAN response to a field in VASP, 4 runs (96 to 103 atoms): 867 to 3,500 s each on 16 vCPUs (AMD EPYC, Intel Xeon).", "r²SCAN+rVV10 force constants in VASP, 4 runs (96 to 103 atoms): 612 to 1,184 s each on 16 vCPUs (AMD EPYC).", "r²SCAN+rVV10 elastic constants in VASP, 6 runs (96 to 103 atoms): 899 to 1,619 s each on 16 vCPUs (AMD EPYC, Intel Xeon).", "HSE06 levels in VASP, 4 runs (96 to 103 atoms): 180 to 322 s each on 16 vCPUs (AMD EPYC, Intel Xeon).", "r²SCAN optical spectrum in VASP, 4 runs (96 to 103 atoms): 924 to 1,248 s each on 16 vCPUs (AMD EPYC).", "melt and quench on the learned potential PET-MAD-S 1.6, 3 runs (96 atoms): 8,002 to 9,063 s each on 4 vCPUs (AMD EPYC)."]}